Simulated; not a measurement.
{"formula": "NiCu", "space_group": "Pmmn", "property": "Bader charges", "method": {"name": "r²SCAN, with Bader's analysis of the density", "program": "our DFT code", "known_error": "In our tests on over 100 crystals, our DFT code's and VASP's mean charges of an element differed by 0.01 e in the median, and by about 0.3 e at most, in perchlorates, where our DFT code's match a calculation with all the electrons."}, "notes": ["A Bader charge is not an oxidation state: in a salt it's usually smaller, and in an alloy it also counts how the atoms share the space.", "Our own script averages the atoms' charges, and gives any maximum of the density on a bond between two like atoms of a non-metal or metalloid to those atoms.", "Electrons between the atoms, as in an electride, count as an atom's unless the density has a maximum there.", "The remaining notes are on the crystal's structure and ground state.", "r²SCAN can give a metal moments that are too large, or that the real one lacks, and can choose the wrong order."], "caution": "The crystal's structure or ground state is in some doubt; see the notes after the results.", "values": {"mean_charges_e": {"Ni": -0.02, "Cu": 0.02}, "mean_basin_volumes_Å3": {"Ni": 10.9, "Cu": 10.9}}, "structure": {"origin_choice": 2, "cell": {"a": 2.492, "b": 3.501, "c": 5.01}, "sites": [["Ni", "2a", 0.25, 0.25, 0.1173], ["Cu", "2a", 0.25, 0.25, 0.6258]], "relaxed_in": "r²SCAN", "starting_structure": "a calculated one from the Alexandria database"}, "ground_state": {"method": "r²SCAN", "program": "our DFT code", "energy_above_hull_meV_per_atom": 49, "magnetic_order": "antiferromagnetic", "kind_of_order_is_decided_in_this_method": false}, "notes_on_the_results": {"notes": ["The remaining notes are on the crystal's structure and ground state.", "Another structure of this formula, one from the Materials Project in space group R-3m, lies 10 meV per atom below the crystal.", "The magnetic order is undecided, since the lowest states are too close to rank with confidence."]}, "run_times": {"this_property": ["Our DFT code, r²SCAN single point with Bader charges (8 atoms, 2,400 k-points, spin-polarised): 48 s on 16 vCPUs (AMD EPYC)."]}}